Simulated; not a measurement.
{"formula": "HgPtTeO6", "space_group": "P-31c", "property": "effective masses", "method": {"name": "r²SCAN without spin–orbit coupling or phonons, as the bare bands' conductivity masses, averaged over each edge's carriers at 300 K", "program": "The DFT code and BoltzTraP2 26.3.1"}, "notes": ["A carrier's mass is the harmonic mean over directions.", "The distance to the next band is the least at one k-point, among the states within 0.1 eV of the edge.", "Spin–orbit coupling on its heavy atoms can change the masses markedly.", "Coordinates of k are in the reciprocal axes of the conventional cell.", "The remaining notes are on the crystal's structure and ground state.", "In our tests on compounds of Rh, Ir, Pd, Pt or Au with oxygen or a halogen, the gap in r²SCAN was typically 30 to 50% narrower than HSE06's, which may itself be too wide."], "caution": "Some of these results are doubtful; see the notes after them.", "structure": {"cell": {"a": 5.233, "c": 9.877}, "sites": [["Hg", "2b", 0, 0, 0], ["Pt", "2c", "1/3", "2/3", 0.25], ["Te", "2d", "2/3", "1/3", 0.25], ["O", "12i", 0.0082, 0.3701, 0.6417]], "relaxed_in": "r²SCAN", "starting_structure": "a calculated one from the Alexandria database"}, "values": {"electron_mass_mₑ": 0.32, "electron_masses_by_direction_mₑ": {"in the ab plane": 0.33, "along c": 0.29}, "electron_density_of_states_mass_mₑ": 0.31, "effective_density_of_conduction_states_at_300_K_per_cm3": 4.3e+18, "conduction_bottom_at": "Γ", "distance_to_the_next_conduction_band_eV": 1.94, "hole_mass_mₑ": 3.4, "hole_masses_by_direction_mₑ": {"in the ab plane": 3.4, "along c": 3.6}, "hole_density_of_states_mass_mₑ": 9.9, "effective_density_of_valence_states_at_300_K_per_cm3": 7.8e+20, "valence_top_at": "near k = (0.24, 0.24, 0.46)", "distance_to_the_next_valence_band_eV": 0.0}, "ground_state": {"method": "r²SCAN", "program": "dft", "energy_above_hull_meV_per_atom": 0, "magnetic_order": "none"}, "notes_on_the_results": {"notes": ["The gap of these bands, 1.10 eV, is well under HSE06's with spin–orbit coupling, 2.17, so a light band's mass is probably too light."], "on_the_method": {"known_error": "We have no test on bands as narrow as its holes', whose masses depend strongly on the functional, and whose real carriers often hop as small polarons."}}, "run_times": {"this_property": ["r²SCAN single point with band energies, 2 runs (18 atoms, 48 k-points): 10 s (bands at 1 k-point) and 24 s (bands at 40 k-points) on 4 vCPUs (Intel Xeon).", "r²SCAN single point with band energies, 4 runs (18 atoms, 48 k-points): from 8 s (bands at 99 k-points) to 33 s (bands at 320 k-points) on 16 vCPUs (Intel Xeon), summing to 87 s.", "BoltzTraP2, band interpolation and Boltzmann transport (18 atoms, 5 bands, 346 irreducible k-points): 7 s on 4 vCPUs (AMD EPYC).", "Together these used 26 vCPU-minutes."]}}